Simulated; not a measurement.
{"formula": "CrP2S7", "space_group": "C2", "property": "lattice thermal conductivity", "of": {"temperature_K": 300}, "method": {"name": "the phonons' Boltzmann equation with three-phonon, four-phonon and isotope scattering but none by electrons or spins, and wave-like tunnelling between branches, on forces from r²SCAN+rVV10", "program": "The DFT code, phono3py 4.13 and FourPhonon 1.3, with our own scripts for the force constants", "known_error": "In our test on six metals, against the lattice's part in published calculations that have the electrons' scattering, three came within 15% and three were about 2 to 4 times too high, and four carbides and nitrides that we checked for their high values were 4 to 9 times too high."}, "notes": ["The crystal is taken as perfectly ordered, and any mixing of its elements on one kind of site, as in a solid solution, would usually lower the conductivity, and greatly if their masses differ widely.", "The conductivity is a mean over directions, for the perfect lattice as it is at 0 K, whether or not that survives to this temperature.", "The force constants were fitted to the forces in 142 randomly displaced supercells, without the long-range forces of Born charges, which need a gap.", "The forces are those of the ferromagnetic state that was calculated, at 0 K. Heat that the spins carry is left out, and so is their scattering of phonons. That scattering would lower the lattice's part, above all where the spins are disordered.", "The strongest bonds set the cubic forces' share, which says little of a loosely held atom.", "The carriers' medians are weighted by the heat that each mode carries, and that of the free path needn't be the product of the other two. These medians follow whichever modes still carry the heat, so more scattering can raise them.", "Branches are counted from the lowest at each wavevector.", "The phonons' mesh has 882 wavevectors, and a listed mode's share of the heat is that of all its equivalent wavevectors together. The modes nearest Γ also stand for the longer waves that the mesh misses, so their shares, and those of the lowest frequencies, depend on the mesh. The four-phonon rates are sampled at random, so the lifetime and share of a mode that is scattered mostly that way can be far off.", "Tunnelling between branches is in the conductivity, and is left out of the shares of the heat and of the medians.", "An element's sites are numbered in the order in which the structure lists them.", "The heat capacity and the diffusivity too are the vibrations' alone.", "The supercells' electrons are smeared by 0.2 eV, which weakens any anomaly that comes from the Fermi surface.", "Wavevectors q are in the reciprocal axes of the conventional cell.", "The remaining notes are on the crystal's structure and ground state.", "Without a U, r²SCAN+rVV10 can turn an insulating sulfide or selenide with moments into a metal, as r²SCAN did GaV₄S₈ in our tests, though most such metals had no gap in HSE06 either.", "r²SCAN+rVV10 can give a metal moments that are too large, or that the real one lacks, and can choose the wrong order."], "caution": "Some of these results are doubtful; see the notes after them.", "values": {"conductivity_W_per_m_K": 1.0, "conductivity_by_axis_W_per_m_K": {"a": 1.7, "b": null, "c": null}, "principal_conductivities_W_per_m_K": [null, null, 1.7], "isotopically_pure_conductivity_W_per_m_K": 1.0, "conductivity_in_100_nm_grains_W_per_m_K": 0.89, "frequency_below_which_heat_is_carried_in_100_nm_grains_cm-1": {"50%": 54, "90%": 224}, "percent_of_heat_by_the_lowest_three_branches_in_100_nm_grains": 52, "lattice_thermal_diffusivity_mm2_per_s": 0.71, "isochoric_heat_capacity_MJ_per_m3_K": 1.45, "heat_carriers": {"median_free_path_nm": 7.3, "median_speed_km_per_s": 2.1, "median_lifetime_ps": 2.7, "percent_of_heat_capacity_that_carries_half_the_heat": 1.3}, "frequency_below_which_heat_is_carried_cm-1": {"50%": 45, "90%": 218}, "percent_of_heat_by_frequency_cm-1": {"0 to 25": 29, "25 to 50": 25, "50 to 75": 17, "75 to 100": 7, "100 to 125": 5, "125 to 150": 4, "150 to 175": 1, "175 to 200": 1, "200 to 225": 4, "225 to 250": 3, "over 250": 5}, "percent_of_heat_by_branch": {"1": 16, "2": 26, "3": 17, "4": 18, "5": 2, "6": 2, "7 to 30": 19}, "modes_that_carry_the_most_heat": [{"branch": 3, "at": "q = (1/7, 0, −1/9)", "equivalent_wavevectors": 2, "frequency_cm-1": 31, "speed_km_per_s": 5.2, "lifetime_ps": 13, "percent_of_heat": 2.8}, {"branch": 2, "at": "q = (1/7, 0, 0)", "equivalent_wavevectors": 2, "frequency_cm-1": 17, "speed_km_per_s": 3.1, "lifetime_ps": 28, "percent_of_heat": 2.2}, {"branch": 2, "at": "q = (1/7, 0, −1/9)", "equivalent_wavevectors": 2, "frequency_cm-1": 19, "speed_km_per_s": 2.9, "lifetime_ps": 31, "percent_of_heat": 2.1}, {"branch": 2, "at": "q = (1/7, 1/7, 0)", "equivalent_wavevectors": 4, "frequency_cm-1": 21, "speed_km_per_s": 2.5, "lifetime_ps": 22, "percent_of_heat": 2.0}, {"branch": 1, "at": "q = (0, 0, 1/9)", "equivalent_wavevectors": 2, "frequency_cm-1": 5, "speed_km_per_s": 1.9, "lifetime_ps": 60, "percent_of_heat": 1.9}, {"branch": 1, "at": "q = (0, 1/7, 1/9)", "equivalent_wavevectors": 4, "frequency_cm-1": 17, "speed_km_per_s": 2.8, "lifetime_ps": 16, "percent_of_heat": 1.8}, {"branch": 3, "at": "q = (0, 1/7, 1/9)", "equivalent_wavevectors": 4, "frequency_cm-1": 27, "speed_km_per_s": 3.8, "lifetime_ps": 8.3, "percent_of_heat": 1.7}, {"branch": 3, "at": "q = (0, 0, 1/9)", "equivalent_wavevectors": 2, "frequency_cm-1": 18, "speed_km_per_s": 2.9, "lifetime_ps": 23, "percent_of_heat": 1.7}], "heat_capacity_weighted_anharmonic_linewidth_percent_of_frequency": 5.1, "that_linewidth_without_four_phonon_scattering_percent": 2.0, "cubic_forces_at_classical_thermal_displacements_percent_of_harmonic": 18, "four_phonon_percent_of_heat_carrying_phonons_scattering": 34, "tunnelling_percent_of_conductivity": 19}, "structure": {"cell": {"a": 8.523, "b": 9.275, "c": 6.214, "beta": 97.82}, "sites": [["Cr", "2a", 0, 0, 0], ["P", "4c", 0.1953, 0.6408, 0.0801], ["S", "2a", 0, 0.5004, 0], ["S", "4c", 0.1419, 0.8216, 0.2335], ["S", "4c", 0.1575, 0.0146, 0.7165], ["S", "4c", 0.1867, 0.1679, 0.1796]], "relaxed_in": "r²SCAN+rVV10", "starting_structure": "a calculated one from the Materials Project"}, "ground_state": {"method": "r²SCAN+rVV10", "program": "dft", "energy_above_hull_meV_per_atom": 80, "magnetic_order": "ferromagnetic"}, "notes_on_the_results": {"notes": ["The direction of the lowest principal value lies 1° from the normal to a and b.", "The lowest value by direction isn't settled, since much of it is tunnelling between modes, which this method overestimates across weakly bound layers or chains. So only the highest counts as a value.", "In r²SCAN+rVV10 the crystal has no gap, or one of under 0.1 eV. Heat that electrons carry, which is most of a good metal's, is left out, and so is their scattering of phonons. In our test, InAs, InSb and black phosphorus, whose calculated gaps are under 0.1 eV, came within 13% of their measured conductivities. Cu, TiC and θ-TaN came within 15% of the lattice's part in published calculations that have that scattering, but W was 4 times as high. Al was about 2 to 3.5 times as high as published even without it. TiN, HfN, TaC and NbC, which were checked for their high values, were 4 to 9 times as high as published lattice parts.", "The conductivity would be 88% higher without four-phonon scattering, and 1% higher in the relaxation-time approximation. The rise without four-phonon scattering is more than those collisions' share suggests, partly since it rests on modes with little other scattering, which are sampled coarsely.", "Our own correction for the longest sound waves, which phono3py's mesh samples poorly, gives 9% of the conductivity.", "The grains' walls are taken to scatter every phonon. The conductivity in grains includes 0.19 W/(m K) of tunnelling, which was calculated again with the walls' scattering added to the modes' widths.", "Tunnelling isn't calculated again for the mean values without four-phonon scattering and with one isotope of each element, but is held at 0.19 W/(m K).", "By the fitted force constants, the lowest optical mode at Γ is 45 cm⁻¹, with 98% of its kinetic energy on S (43% on S1 and 26% on S4); and the lowest mode of the waves that double the cell, at q = (0, 0, 1/2), is 19 cm⁻¹, moving the atoms mostly along a, with 67% of its kinetic energy on S (20% on S4 and 20% on S2), 18% on P and 15% on Cr. Under 40 cm⁻¹ the fit can be off by tens of cm⁻¹, and can hide a weak instability. A mode can be low because its atoms are heavy, so these shares needn't show which atom is held most loosely.", "At 300 K its phonons are strongly damped. Heat then also shifts their frequencies, which is left out, and can change the value by a third or more.", "In its harmonic spectrum, by frozen waves, a mode at Γ or on the zone's boundary is too soft, beside the calculation's noise, to be sure of its frequency or that it's real."]}, "run_times": {"this_property": ["Drawing of randomly displaced supercells: 1 s on 4 vCPUs (Intel Xeon).", "r²SCAN+rVV10 single point, 146 runs (spin-polarised): from 17 s (30 atoms, 24 k-points) to 68 s (50 atoms, 24 k-points) on 16 vCPUs, summing to 73 min.", "phono3py and FourPhonon, phonon Boltzmann transport with three-phonon scattering and randomly sampled four-phonon processes, after a fit of force constants to given forces (10 atoms, 882 three-phonon q-points): 6.9 min on 16 vCPUs (AMD EPYC).", "Together these used 21 vCPU-hours."]}}